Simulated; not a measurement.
{"formula": "YPd3Cu8", "space_group": "P3m1", "property": "relaxed structure and formation energy", "method": {"name": "r²SCAN", "program": "dft", "known_error": "On alloys and other crystals with few anions or none in our tests, it missed measured formation enthalpies by 0.05 eV per atom and volumes by 1.5% on average. Its competing phases and elements may have used any of our builds. Put on one zero, their energies agreed within 0.13 meV per atom in nine of ten, but about one magnetic run in fifty ended in another state."}, "notes": ["A learned potential took the relaxation's first steps, and DFT finished it. No distortion of lower symmetry was looked for, except any that an order of spins or orbitals brings, so the crystal may be unstable against one.", "The hull is built from a list of measured and predicted phases of these elements, in the same method. Most of those were relaxed by a learned potential and then loosely by DFT, which in a few left the potential's cell as it was.", "In our tests the cohesive energies of 22 transition metals missed by 0.4 eV per atom on average, and a compound carries its elements' errors in proportion.", "The states at the Fermi level are averaged over about 0.1 eV.", "A label such as Pd1 counts that element's sites, in the structure's order.", "The formation energy is relative to hcp Y (ferromagnetic in r²SCAN, unlike the real metal; the moments lower that metal by about 40 meV per Y atom), fcc Pd (ferromagnetic in r²SCAN, unlike the real metal; the moments lower that metal by about 10 meV per Pd atom) and fcc Cu.", "Our list of phases has no other structure of this formula, so none was compared."], "values": {"formation_energy_eV_per_atom": -0.201, "energy_above_hull_meV_per_atom": 93, "cohesive_energy_eV_per_atom": 4.17, "band_gap_eV": 0.0, "states_at_fermi_level_per_eV_per_atom": 0.38, "unenhanced_sommerfeld_coefficient_mJ_per_K2_per_mol_of_atoms": 0.9, "density_g_per_cm3": 9.38, "volume_Å3_per_atom": 13.52, "magnetic_order": "none", "dimensions_of_bonding": 3, "is_polar": true, "nearest_neighbours_Å": {"Cu–Cu": 2.37, "Pd–Cu": 2.74, "Y–Cu": 2.86}, "neighbours": {"Y": "12 Cu (3 at 2.86, 6 at 2.87 and 3 at 2.92 Å) and 4 Pd (1 at 2.97 and 3 at 3.01 Å)", "Pd1": "12 Cu (3 at 2.74, 6 at 2.83 and 3 at 2.85 Å), 1 Y at 2.97 Å and 3 Pd at 2.97 Å", "Pd2": "12 Cu (3 at 2.78, 6 at 2.80 and 3 at 2.86 Å) and 4 Pd (1 at 2.87 and 3 at 2.97 Å)", "Pd3": "12 Cu (6 at 2.85, 3 at 2.86 and 3 at 2.96 Å), 1 Pd at 2.87 Å and 3 Y at 3.01 Å", "Cu1": "6 Cu (3 at 2.37 and 3 at 2.39 Å) and 6 Pd (3 at 2.85 and 3 at 2.86 Å) [icosahedron]", "Cu2": "6 Cu (3 at 2.48 and 3 at 2.52 Å), 3 Y at 2.86 Å and 3 Pd at 2.86 Å [icosahedron]", "Cu3": "6 Cu at 2.37 to 2.52 Å, 4 Pd (1 at 2.78, 2 at 2.83 and 1 at 2.96 Å) and 2 Y at 2.87 Å [icosahedron]", "Cu4": "6 Cu at 2.39 to 2.48 Å, 5 Pd (1 at 2.74, 2 at 2.80 and 2 at 2.85 Å) and 1 Y at 2.92 Å [icosahedron]"}, "lowest_mixture_of_other_formulas": [{"formula": "Cu", "share_of_atoms": 0.667}, {"formula": "YPd3", "space_group": "Pm-3m", "share_of_atoms": 0.333, "formation_energy_eV_per_atom": -0.883, "structure_is_from": "the Materials Project"}], "energy_above_that_mixture_meV_per_atom": 93}, "structure": {"cell": {"a": 4.867, "c": 7.905}, "sites": [["Y", "1a", 0, 0, 0], ["Pd", "1a", 0, 0, 0.3755], ["Pd", "1b", "1/3", "2/3", 0.4989], ["Pd", "1b", "1/3", "2/3", 0.862], ["Cu", "1c", "2/3", "1/3", 0.4318], ["Cu", "1c", "2/3", "1/3", 0.9318], ["Cu", "3d", 0.4965, 0.5035, 0.1936], ["Cu", "3d", 0.8353, 0.1647, 0.6744]], "relaxed_in": "r²SCAN", "before_relaxation": {"source": "a calculated one from the Alexandria database", "space_group": "P3m1", "cell": {"a": 4.919, "c": 8.02}, "sites": [["Y", "1a", 0, 0, 0], ["Pd", "1a", 0, 0, 0.3749], ["Pd", "1b", "1/3", "2/3", 0.4993], ["Pd", "1b", "1/3", "2/3", 0.8639], ["Cu", "1c", "2/3", "1/3", 0.4319], ["Cu", "1c", "2/3", "1/3", 0.9323], ["Cu", "3d", 0.4965, 0.5035, 0.1934], ["Cu", "3d", 0.8353, 0.1647, 0.675]]}}, "notes_on_the_results": {"notes": ["No lower state came from starting with parallel or opposed spins."]}, "run_times": {"relaxation_and_ground_state": ["The learned potential PET-MAD, first guess at the structure, which DFT may not use (12 atoms): 10 s on 4 vCPUs (AMD EPYC).", "r²SCAN single point, 10 runs (12 atoms): from 20 s (243 k-points, light settings) to 64 s (700 k-points) on 4 vCPUs (Intel Xeon), summing to 6.3 min.", "r²SCAN single point, 2 runs (24 atoms, 144 k-points, spin-polarised, light settings): 36 to 44 s each on 16 vCPUs (Intel Xeon).", "r²SCAN relaxation (12 atoms, 288 k-points, 5 steps): 17 s on 16 vCPUs (Intel Xeon).", "r²SCAN single point with band energies (12 atoms, 320 k-points, bands at 190 k-points): 13 s on 16 vCPUs (AMD EPYC).", "Together these used 55 vCPU-minutes."]}}